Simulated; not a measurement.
{"formula": "Sn2TeSe", "space_group": "R3m", "property": "optical response and colour of a metal", "method": {"name": "r²SCAN+rVV10", "program": "dft", "known_error": "In our tests on 21 metals, its reflectance near 633 nm missed the measured one by 4 percentage points in the median, but by 19 to 28 in copper, TiN and AuAl₂, and in an earlier test by 38 in VN."}, "notes": ["The spectrum is that of independent particles, without local fields or spin–orbit coupling. The free electrons' damping isn't calculated, but taken as 0.1 eV. The transitions between bands are smeared by 0.1 eV, and their lifetimes, which would smooth peaks and dips, are left out.", "A reflectance is a flat surface's at normal incidence, and the colour is that of its mirror reflection in daylight. They and ε are means over polarisations. The film is free-standing and has that mean ε, and the sunlight is AM1.5G. The sphere is far smaller than the wavelength, and a value for a range is a mean over photon energy. The dip is the lowest clear local minimum from 390 to 750 nm, and its place is only rough.", "Local fields would change ε most for light polarised perpendicular to its layers."], "caution": "Some of these results are doubtful; see the notes after them.", "structure": {"cell": {"a": 4.202, "c": 24.507}, "sites": [["Sn", "3a", 0, 0, 0], ["Sn", "3a", 0, 0, 0.1809], ["Te", "3a", 0, 0, 0.4027], ["Se", "3a", 0, 0, 0.5747]], "relaxed_in": "r²SCAN+rVV10", "starting_structure": "a calculated one from the Alexandria database"}, "values": {"unscreened_plasma_energy_of_free_electrons_eV": null, "polarisation_of_plasmon_and_onset": "none, as they are those of the mean ε", "lowest_plasmon_eV": null, "interband_onset_eV": 0.84, "reflectance_percent": {"450 nm": 51, "550 nm": 53, "633 nm": 50, "650 nm": 48}, "permittivity_at_633_nm": {"ε1": 26, "ε2": 16}, "dip_in_reflectance": {"wavelength_nm": 500, "reflectance_percent": 47}, "interband_ε2": {"0.5 eV": 0.0, "0.75 eV": 0.08, "1 eV": 8.1, "1.25 eV": 14, "1.5 eV": 12, "2 eV": 19, "3 eV": 21, "5 eV": 7.8}, "colour_CIELAB": {"L*": 77, "a*": 1, "b*": 1, "C*": 2}, "sunlight_absorbed_by_an_opaque_piece_percent": 53, "daylight_through_a_10_nm_film_percent": 18, "width_of_hyperbolic_range_eV": 0.0, "absorption_of_a_small_sphere_in_water_um2_per_um3": {"400 to 700 nm": 8.0, "700 to 1350 nm": 2.2}, "mean_interband_ε2_from_800_to_2500_nm": 7.1}, "ground_state": {"method": "r²SCAN+rVV10", "program": "dft", "energy_above_hull_meV_per_atom": 86, "magnetic_order": "none"}, "notes_on_the_results": {"notes": ["In this method it is a semimetal, whose few free carriers depend on how the Fermi level is smeared. Their plasma energy comes out about 0.7 eV (0.7 across c and 0.8 along c), which is too rough to count as a value, and the plasmon gets none either.", "Up to 8 eV, the mean ε₂ of the transitions between bands has local peaks of 14 at 1.3 eV, 27 at 2.2 eV and 22 at 2.8 eV. It first reaches 1 at 0.84 eV.", "The absorption of a small sphere of it in water has no strong, clear peak between 0.5 and 5 eV, but rises to 67 μm² per μm³ by 5 eV. The sphere's plasmon needs ε₁ near −3.5 and a small ε₂.", "From 3.12 eV to 3.50 eV, ε₁ is negative for one polarisation and positive for another. But to count as hyperbolic it has to be larger in size than ε₂ in both, and no such range is 0.05 eV wide. Within that stretch it comes nearest at 3.22 eV, where ε is 3.3 + 21i across c and −3.4 + 22i along c.", "The remaining notes are on the crystal's structure and ground state.", "Another structure of this formula, one from Alexandria in space group R-3m, lies 54 meV per atom below the crystal.", "The ground state's bands, in r²SCAN+rVV10, touch or overlap only slightly, and that functional can close a real gap."]}, "run_times": {"this_property": ["r²SCAN+rVV10 single point with independent-particle optics (4 atoms, 500 k-points, 65 bands, k·p interpolation between the k-points): 34 s on 4 vCPUs (AMD EPYC)."]}}